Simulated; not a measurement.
{"formula": "CsVHP3O10", "space_group": "C2/c", "property": "altermagnetism and spin splitting", "method": {"name": "r²SCAN+U (U = 1 eV on V)", "program": "dft", "known_error": "Its classing of a given order agreed with a second analysis for all 137 antiferromagnets in our tests, and r²SCAN overstated the largest splitting by 40% in the one metal that we set against photoemission (Yang et al., arXiv:2405.12575)."}, "notes": ["These values belong to the calculated collinear order, which may well not be the real one, and another order would have others.", "A mean splitting is over a k-mesh with points where symmetry allows no splitting, which in our tests made it typically 5% too low, and can hide most of a small one.", "The remaining notes are on the crystal's structure and ground state.", "In our tests on oxides, the gap in r²SCAN with a U missed measured ones by 0.5 eV on average, and was about as often too wide as too narrow.", "r²SCAN+U can choose the wrong magnetic order, or give one to a crystal that really has none."], "caution": "Some of these results are doubtful; see the notes after them.", "values": {"is_altermagnet": true, "largest_spin_moment_within_a_sphere_μB": 1.56, "wave_type": "d", "mean_splitting_in_the_top_1_eV_of_filled_states_eV": 0.015, "mean_splitting_in_the_bottom_1_eV_of_empty_states_eV": 0.0, "largest_splitting_in_those_filled_states_eV": 0.061, "is_clearly_below_other_sorts_of_order": false, "best_other_order_less_best_altermagnet_meV_per_magnetic_atom": 0.0}, "structure": {"cell": {"a": 12.144, "b": 8.787, "c": 9.018, "beta": 110.63}, "sites": [["Cs", "4e", 0, 0.0599, 0.25], ["V", "4c", 0.25, 0.25, 0], ["H", "4d", 0.25, 0.25, 0.5], ["P", "4e", 0, 0.6247, 0.25], ["P", "8f", 0.2068, 0.4395, 0.301], ["O", "8f", 0.0718, 0.287, 0.8933], ["O", "8f", 0.0827, 0.4854, 0.6955], ["O", "8f", 0.1753, 0.3197, 0.401], ["O", "8f", 0.2138, 0.065, 0.1013], ["O", "8f", 0.2407, 0.125, 0.8139]], "relaxed_in": "r²SCAN+U (U = 1 eV on V)", "starting_structure": "a calculated one from the Materials Project"}, "ground_state": {"method": "r²SCAN+U", "program": "dft", "energy_above_hull_meV_per_atom": 0, "magnetic_order": "antiferromagnetic"}, "notes_on_the_results": {"notes": ["In the calculated order, spins are opposed in all of the V–V pairs at 6.16 Å and in all at 6.30 Å. The real crystal's pattern can be another.", "It is an altermagnet, of d-wave type. No translation or inversion takes one spin's atoms to the other's, but a twofold rotation does. So the two spins' bands are split, with a sign that changes across two surfaces through Γ. Of the orders that were searched, the best that isn't an altermagnet lies within 0.5 meV per V of it, which is too close to rank. That compares the best order of each sort on the structure and k-points of the search's rougher runs, and so leaves out what each gains by relaxing. An order that alternates from cell to cell is no altermagnet. For each of the 5 distinct ways to double the cell, the one that is most like this order was also run, with no atom moved from this order's own relaxed structure. The lowest of those, which alternates across the (100) planes, lies within 0.5 meV per V of it, which is too close to rank. The energy that is given for the best other order counts the lowest of the doubled cells too.", "The splittings leave out spin–orbit coupling, and are between each band and the same band of the other spin at its k-point. The largest splitting found in the top 1 eV of the filled states is 0.061 eV, between −0.07 and −0.01 eV from the valence top, at the zone-boundary point k = (0.5, 0.5, 0). Bands are paired in order of energy, which understates a splitting where they cross. Here k is in the reciprocal axes of the conventional cell."]}, "run_times": {"this_property": ["r²SCAN+U single point, 6 runs (spin-polarised): from 33 s (32 atoms, 4×4×4 k-mesh) to 83 s (64 atoms, 32 k-points) on 16 vCPUs (AMD EPYC), summing to 5.5 min."]}}